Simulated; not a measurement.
{"formula": "IrPS", "space_group": "P2_13", "property": "lattice thermal conductivity", "of": {"temperature_K": 600}, "method": {"name": "the phonons' Boltzmann equation with three-phonon, four-phonon and isotope scattering, and wave-like tunnelling between branches, on forces from r²SCAN", "program": "The DFT code, phono3py 4.13 and FourPhonon 1.3, with our own scripts for the force constants", "known_error": "In our test of r²SCAN near 300 K on 44 crystals that are bonded in three dimensions, it lay typically 13% above single crystals' measured values and 50% above polycrystals', and one in ten was off by a factor of 2."}, "notes": ["The conductivity is a mean over directions, for the perfect lattice as it is at 0 K, whether or not that survives to this temperature.", "The force constants were fitted to the forces in 90 randomly displaced supercells, with Born charges found by perturbation theory with r²SCAN.", "The strongest bonds set the cubic forces' share, which says little of a loosely held atom.", "The carriers' medians are weighted by the heat that each mode carries, and that of the free path needn't be the product of the other two. These medians follow whichever modes still carry the heat, so more scattering can raise them.", "Branches are counted from the lowest at each wavevector.", "The phonons' mesh has 729 wavevectors, and a listed mode's share of the heat is that of all its equivalent wavevectors together. The modes nearest Γ also stand for the longer waves that the mesh misses, so their shares, and those of the lowest frequencies, depend on the mesh.", "The grains' walls are taken to scatter every phonon.", "The crystal is taken as perfectly ordered, and any mixing of its elements on one kind of site, as in a solid solution, would usually lower the conductivity, and greatly if their masses differ widely.", "Wavevectors q are in the reciprocal axes of the conventional cell.", "The values leave out spin–orbit coupling.", "The remaining notes are on the crystal's structure and ground state.", "The gap in r²SCAN is typically 20 to 30% too narrow, by our tests."], "structure": {"cell": {"a": 5.667}, "sites": [["Ir", "4a", 0.2562, 0.2562, 0.2562], ["P", "4a", 0.8616, 0.8616, 0.8616], ["S", "4a", 0.64, 0.64, 0.64]], "relaxed_in": "r²SCAN", "starting_structure": "a calculated one from the Materials Project"}, "values": {"conductivity_W_per_m_K": 23, "isotopically_pure_conductivity_W_per_m_K": 23, "conductivity_in_100_nm_grains_W_per_m_K": 12, "frequency_below_which_heat_is_carried_in_100_nm_grains_cm-1": {"50%": 104, "90%": 171}, "percent_of_heat_by_the_lowest_three_branches_in_100_nm_grains": 74, "lattice_thermal_diffusivity_mm2_per_s": 8.8, "isochoric_heat_capacity_MJ_per_m3_K": 2.59, "heat_carriers": {"median_free_path_nm": 110, "median_speed_km_per_s": 3.4, "median_lifetime_ps": 29, "percent_of_heat_capacity_that_carries_half_the_heat": 1.8}, "frequency_below_which_heat_is_carried_cm-1": {"50%": 91, "90%": 143}, "percent_of_heat_by_frequency_cm-1": {"0 to 40": 5, "40 to 60": 17, "60 to 80": 16, "80 to 100": 24, "100 to 120": 16, "120 to 140": 11, "140 to 160": 4, "160 to 180": 2, "over 180": 4}, "percent_of_heat_by_branch": {"1": 34, "2": 26, "3": 24, "4": 5, "5": 2, "6": 0, "7 to 36": 8}, "modes_that_carry_the_most_heat": [{"branch": 3, "at": "q = (1/9, 1/9, 0)", "equivalent_wavevectors": 12, "frequency_cm-1": 58, "speed_km_per_s": 6.0, "lifetime_ps": 44, "percent_of_heat": 4.0}, {"branch": 3, "at": "q = (1/9, 0, 0)", "equivalent_wavevectors": 6, "frequency_cm-1": 45, "speed_km_per_s": 6.7, "lifetime_ps": 48, "percent_of_heat": 3.2}, {"branch": 3, "at": "q = (1/9, 1/9, 1/9)", "equivalent_wavevectors": 8, "frequency_cm-1": 68, "speed_km_per_s": 5.6, "lifetime_ps": 54, "percent_of_heat": 2.6}, {"branch": 3, "at": "q = (2/9, 1/9, 1/9)", "equivalent_wavevectors": 24, "frequency_cm-1": 96, "speed_km_per_s": 5.0, "lifetime_ps": 26, "percent_of_heat": 2.6}, {"branch": 1, "at": "q = (1/9, 1/9, 0)", "equivalent_wavevectors": 12, "frequency_cm-1": 32, "speed_km_per_s": 3.5, "lifetime_ps": 64, "percent_of_heat": 2.1}, {"branch": 1, "at": "q = (2/9, 2/9, 1/9)", "equivalent_wavevectors": 24, "frequency_cm-1": 73, "speed_km_per_s": 3.8, "lifetime_ps": 39, "percent_of_heat": 2.0}, {"branch": 2, "at": "q = (1/3, 1/9, 1/9)", "equivalent_wavevectors": 24, "frequency_cm-1": 82, "speed_km_per_s": 3.7, "lifetime_ps": 39, "percent_of_heat": 1.9}, {"branch": 2, "at": "q = (1/9, 1/9, 0)", "equivalent_wavevectors": 12, "frequency_cm-1": 41, "speed_km_per_s": 4.4, "lifetime_ps": 39, "percent_of_heat": 1.9}], "heat_capacity_weighted_anharmonic_linewidth_percent_of_frequency": 0.45, "cubic_forces_at_classical_thermal_displacements_percent_of_harmonic": 13, "four_phonon_percent_of_heat_carrying_phonons_scattering": 4, "tunnelling_percent_of_conductivity": 0}, "ground_state": {"method": "r²SCAN", "program": "dft", "energy_above_hull_meV_per_atom": 14, "magnetic_order": "none"}, "notes_on_the_results": {"notes": ["The conductivity would be 5% higher without four-phonon scattering, and 1% higher in the relaxation-time approximation.", "Our own correction for the longest sound waves, which phono3py's mesh samples poorly, gives 8% of the conductivity.", "By the fitted force constants, the lowest optical mode at Γ is 139 cm⁻¹, with 92% of its kinetic energy on Ir; and the lowest mode of the waves that double the cell, at X, is 98 cm⁻¹, moving the atoms mostly across the wavevector, with 81% of its kinetic energy on Ir and 10% on P. A mode can be low because its atoms are heavy, so these shares needn't show which atom is held most loosely.", "A separate calculation of its harmonic spectrum, by frozen waves, found no imaginary mode at its own wavevectors.", "The remaining notes are on the crystal's structure and ground state.", "The crystal lies 14 meV per atom above another structure of this formula, one built by analogy with a form of IrSbS, in space group Pca2_1."]}, "run_times": {"this_property": ["Drawing of randomly displaced supercells: 2 s on 4 vCPUs (Intel Xeon).", "r²SCAN single point, 68 runs: from 7 s (60 atoms, 6 k-points) to 22 s (60 atoms, 12 k-points) on 16 vCPUs, summing to 13 min.", "r²SCAN single point, 26 runs: from 15 s (36 atoms, 2×2×2 k-mesh) to 23 s (60 atoms, 4 k-points) on 4 vCPUs (AMD EPYC), summing to 8.9 min.", "r²SCAN DFPT permittivity and Born charges with their ground state (12 atoms, 5×5×5 k-mesh, further k-points of its own for the field's response): 12 s on 16 vCPUs (AMD EPYC).", "phono3py and FourPhonon, phonon Boltzmann transport with three-phonon scattering and randomly sampled four-phonon processes, after a fit of force constants to given forces (12 atoms, 729 three-phonon q-points): 91 s on 16 vCPUs (AMD EPYC).", "Together these used 4.4 vCPU-hours."]}}